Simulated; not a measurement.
{"formula": "Cs3Ag2AcF9", "space_group": "P-3m1", "property": "relaxed structure and formation energy", "method": {"name": "r²SCAN", "program": "dft", "known_error": "On oxides and halides in our tests, it missed measured formation enthalpies by 0.07 eV per atom and volumes by 1% on average."}, "notes": ["A learned potential took the relaxation's first steps, and DFT finished it. No distortion of lower symmetry was looked for, except any that an order of spins or orbitals brings, so the crystal may be unstable against one.", "The values with spin–orbit coupling rest on a further run, with no atom moved and the spins started along c. All the others leave it out.", "The hull is built from a list of measured and predicted phases of these elements, in the same method. Most of those were relaxed by a learned potential and then loosely by DFT, which in a few left the potential's cell as it was.", "In our tests the cohesive energies of 22 transition metals missed by 0.4 eV per atom on average, and a compound carries its elements' errors in proportion.", "The states at the Fermi level are averaged over about 0.1 eV.", "A label such as Cs1 counts that element's sites, in the structure's order.", "The formation energy is relative to bcc Cs, fcc Ag, fcc Ac and F₂ molecules.", "Our list of phases has no other structure of this formula, so none was compared.", "Actinium has no stable isotope, so this crystal is radioactive.", "Without a U, r²SCAN can turn an insulating oxide or halide with moments into a metal.", "r²SCAN can give a metal moments that are too large, or that the real one lacks, and can choose the wrong order."], "caution": "Some of these results are doubtful; see the notes after them.", "structure": {"cell": {"a": 6.501, "c": 8.369}, "sites": [["Cs", "1a", 0, 0, 0], ["Cs", "2d", "1/3", "2/3", 0.2824], ["Ag", "2d", "1/3", "2/3", 0.8458], ["Ac", "1b", 0, 0, 0.5], ["F", "3e", 0.5, 0, 0], ["F", "6i", 0.1675, 0.8325, 0.6758]], "relaxed_in": "r²SCAN", "before_relaxation": {"source": "a calculated one from the Alexandria database", "space_group": "P-3m1", "cell": {"a": 6.621, "c": 8.463}, "sites": [["Cs", "1a", 0, 0, 0], ["Cs", "2d", "1/3", "2/3", 0.2822], ["Ag", "2d", "1/3", "2/3", 0.8435], ["Ac", "1b", 0, 0, 0.5], ["F", "3e", 0.5, 0, 0], ["F", "6i", 0.1657, 0.8343, 0.6734]]}}, "values": {"formation_energy_eV_per_atom": -2.781, "energy_above_hull_meV_per_atom": 72, "cohesive_energy_eV_per_atom": 4.06, "band_gap_eV": 0.0, "states_at_fermi_level_per_eV_per_atom": 0.22, "unenhanced_sommerfeld_coefficient_mJ_per_K2_per_mol_of_atoms": 0.52, "density_g_per_cm3": 5.49, "volume_Å3_per_atom": 20.42, "magnetic_order": "ferromagnetic", "kind_of_order_is_decided_in_this_method": false, "net_moment_μB_per_formula_unit": 1.0, "formation_energy_with_spin_orbit_eV_per_atom": -2.781, "band_gap_with_spin_orbit_eV": 0.0, "states_at_fermi_level_with_spin_orbit_per_eV_per_atom": 0.22, "dimensions_of_bonding": 3, "is_polar": false, "nearest_neighbours_Å": {"Ag–F": 2.28, "Ac–F": 2.39, "Cs–F": 3.02}, "neighbours": {"Cs1": "12 F (6 at 3.25 and 6 at 3.30 Å) [CsF₁₂ cuboctahedron]", "Cs2": "12 F (3 at 3.02, 6 at 3.27 and 3 at 3.78 Å) and 1 Ag at 3.65 Å [CsF₁₂ cuboctahedron]", "Ag": "6 F (3 at 2.28 and 3 at 2.35 Å) [AgF₆ octahedron]", "Ac": "6 F at 2.39 Å [AcF₆ octahedron, angles 86 to 94°]", "F1": "2 Ag at 2.28 Å (180° apart) and 4 Cs (2 at 3.02 and 2 at 3.25 Å)", "F2": "1 Ag at 2.35 Å, 1 Ac at 2.39 Å and 4 Cs (2 at 3.27, 1 at 3.30 and 1 at 3.78 Å)"}, "lowest_mixture_of_other_formulas": [{"formula": "Cs3Ag2F7", "space_group": "Ccce", "share_of_atoms": 0.533, "formation_energy_eV_per_atom": -2.225, "structure_is_by_analogy": true}, {"formula": "CsAcF4", "space_group": "Pnma", "share_of_atoms": 0.4, "formation_energy_eV_per_atom": -4.025, "structure_is_by_analogy": true}, {"formula": "Ag2F", "space_group": "P-3m1", "share_of_atoms": 0.067, "formation_energy_eV_per_atom": -0.847, "structure_is_from": "the Materials Project"}], "energy_above_that_mixture_meV_per_atom": 72}, "notes_on_the_results": {"notes": ["Through its 6 F, Ag shares corners with 3 Ag (Ag–F–Ag 180°) and 3 Ac. Through its 6 F, Ac shares corners with 6 Ag. That count leaves out Cs.", "The magnetic order is undecided, since the lowest states are too close to rank with confidence.", "The Ag ions lie on a symmetry axis and, by a rough count from the net moment, may have their d level partly filled. Uniform strains that split it led to no clearly lower state, but no run started from a Jahn–Teller distortion that alternates from ion to ion. So r²SCAN could have missed a gap that needs such a distortion, or an order of the orbitals or charges.", "Its Fermi level lies about 0.2 eV below a gap of about 3.2 eV, with 1 hole between them for every 15 atoms."]}, "run_times": {"relaxation_and_ground_state": ["The learned potential PET-MAD, first guess at the structure, which DFT may not use (15 atoms): 10 s on 4 vCPUs (AMD EPYC).", "r²SCAN single point, 9 runs (15 atoms): from 21 s (72 k-points, light settings) to 2.5 min (36 k-points, spin-polarised, light settings) on 4 vCPUs (Intel Xeon), summing to 9.6 min.", "r²SCAN single point, 10 runs (spin-polarised): from 16 s (30 atoms, 36 k-points, light settings) to 4.1 min (60 atoms, 48 k-points, light settings) on 16 vCPUs (Intel Xeon), summing to 11 min.", "r²SCAN relaxation (15 atoms, 144 k-points, spin-polarised, 7 steps): 2.9 min on 16 vCPUs (Intel Xeon).", "r²SCAN single point with band energies, 3 runs (15 atoms, 288 k-points, spin-polarised): from 54 s (bands at 16 k-points) to 69 s (bands at 104 k-points) on 16 vCPUs (Intel Xeon), summing to 3.0 min.", "r²SCAN single point with density of states (15 atoms, 72 k-points, 576-point k-mesh for the density of states, spin-polarised): 38 s on 16 vCPUs (Intel Xeon).", "r²SCAN+SOC single point with density of states (15 atoms, 72 k-points, 576-point k-mesh for the density of states): 4.2 min on 16 vCPUs (Intel Xeon).", "Together these used 6.3 vCPU-hours."]}}